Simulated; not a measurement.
{"formula": "CsLaZn2Br8", "space_group": "R-3", "property": "relaxed structure and formation energy", "method": {"name": "r²SCAN+rVV10", "program": "dft"}, "notes": ["The hull is built from a list of measured and predicted phases of these elements, in the same method. Most of those were relaxed by a learned potential and then loosely by DFT, which in a few left the potential's cell as it was.", "A label such as Br1 counts that element's sites, in the structure's order.", "Our list of phases has no other structure of this formula, so none was compared.", "The gap of a halide in r²SCAN+rVV10 is typically 25 to 35% too narrow, by our tests."], "values": {"formation_energy_eV_per_atom": -1.588, "energy_above_hull_meV_per_atom": 49, "cohesive_energy_eV_per_atom": 3.27, "band_gap_eV": 3.35, "gap_is_direct": false, "least_direct_gap_eV": 3.38, "density_g_per_cm3": 4.36, "volume_Å3_per_atom": 33.03, "magnetic_order": "none", "dimensions_of_bonding": 3, "is_polar": false, "nearest_neighbours_Å": {"Zn–Br": 2.32, "La–Br": 2.95, "Cs–Br": 3.87}, "neighbours": {"Cs": "12 Br (6 at 3.87 and 6 at 3.94 Å) [CsBr₁₂ cuboctahedron]", "La": "6 Br at 2.95 Å [LaBr₆ octahedron]", "Zn": "4 Br (1 at 2.32 and 3 at 2.44 Å) [ZnBr₄ tetrahedron]", "Br1": "1 Zn at 2.32 Å and 3 Cs at 3.94 Å", "Br2": "1 Zn at 2.44 Å, 1 La at 2.95 Å and 1 Cs at 3.87 Å"}, "lowest_mixture_of_other_formulas": [{"formula": "ZnBr2", "space_group": "I4_1/acd", "share_of_atoms": 0.375, "formation_energy_eV_per_atom": -1.011, "structure_is_from": "the Materials Project"}, {"formula": "LaBr3", "space_group": "P6_3/m", "share_of_atoms": 0.333, "formation_energy_eV_per_atom": -2.301, "structure_is_from": "the Materials Project"}, {"formula": "Cs2ZnBr4", "space_group": "Pnma", "share_of_atoms": 0.292, "formation_energy_eV_per_atom": -1.683, "structure_is_from": "the Materials Project"}], "energy_above_that_mixture_meV_per_atom": 49}, "structure": {"cell": {"a": 6.827, "c": 29.457}, "sites": [["Cs", "3a", 0, 0, 0], ["La", "3b", 0, 0, 0.5], ["Zn", "6c", 0, 0, 0.2555], ["Br", "6c", 0, 0, 0.3342], ["Br", "18f", 0.0098, 0.3571, 0.5579]], "relaxed_in": "r²SCAN+rVV10", "before_relaxation": {"source": "a calculated one from the Alexandria database", "space_group": "R-3", "cell": {"a": 7.001, "c": 32.053}, "sites": [["Cs", "3a", 0, 0, 0], ["La", "3b", 0, 0, 0.5], ["Zn", "6c", 0, 0, 0.2488], ["Br", "6c", 0, 0, 0.3222], ["Br", "18f", 0.0025, 0.3432, 0.5547]]}}, "notes_on_the_results": {"notes": ["DFT reaches this structure both by itself and after a learned potential has taken the relaxation's first steps. No distortion of lower symmetry was looked for, except any that an order of spins or orbitals brings, so the crystal may be unstable against one.", "Through its 6 Br, La shares corners with 6 Zn. Through its 4 Br, Zn shares corners with 3 La. That count leaves out Cs.", "The formation energy is relative to bcc Cs, double hcp La, hcp Zn and solid Br₂.", "No moments survive from a start with parallel spins.", "The band gap is indirect, from a point near k = (0.31, 0.32, 0.65) to the zone-boundary point k = (0, 0, 1.5). The least direct gap lies at a point near k = (0.32, 0.32, 0.68). Here k is in the reciprocal axes of the conventional cell."], "on_the_method": {"known_error": "On compounds with a large volume per atom in our tests, it missed measured formation enthalpies by 0.06 eV per atom and volumes by 1.7% on average. Its competing phases and elements may have used any of our builds. Put on one zero, their energies agreed within 0.13 meV per atom in nine of ten, but about one magnetic run in fifty ended in another state."}}, "run_times": {"relaxation_and_ground_state": ["The learned potential PET-MAD, first guess at the structure, which DFT may not use (12 atoms): 10 s on 4 vCPUs (Intel Xeon).", "r²SCAN+rVV10 single point, 2 runs (12 atoms, 25 k-points, spin-polarised): 14 to 16 s each on 4 vCPUs (Intel Xeon).", "r²SCAN+rVV10 single point (12 atoms, 108 k-points): 11 s on 16 vCPUs (Intel Xeon).", "r²SCAN+rVV10 relaxation, 2 runs (12 atoms, 25 k-points): 10 s (2 steps) and 11 s (6 steps) on 16 vCPUs (Intel Xeon).", "r²SCAN+rVV10 relaxation (12 atoms, 16 k-points, 7 steps): 18 s on 4 vCPUs (Intel Xeon).", "r²SCAN+rVV10 single point with band energies, 2 runs (12 atoms, 25 k-points): 8 s (bands at 30 k-points) and 14 s (bands at 52 k-points) on 16 vCPUs (Intel Xeon).", "r²SCAN+rVV10 single point with band energies (12 atoms, 25 k-points, bands at 19 k-points): 14 s on 4 vCPUs (Intel Xeon).", "Together these used 19 vCPU-minutes."]}}